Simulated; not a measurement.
{"formula": "RhBi", "space_group": "P6_3/mmc", "property": "surface energy and work function", "of": {"face": "(0 0 0 1)", "terminations": ["Bi, with Rh at 1.42 Å beneath it as cut", "Rh, with Bi at 1.42 Å beneath it as cut"]}, "method": {"name": "r²SCAN on a slab", "program": "dft", "known_error": "In our r²SCAN tests, work functions were 0.2 eV too low on average and up to 0.7 (37 faces of 16 crystals), and five elements' mean surface energies within 21% of measurement; compounds' are untested."}, "notes": ["The surface stress is rough: in our test on one face of a metal, it went from 0.8 to 1.9 N/m with the mesh and the thickness.", "The cut breaks 20.3 Rh–Bi (2.78 Å) and 6.8 Rh–Rh (2.85 Å) bonds per nm², for the two new faces together.", "The slab's two sides differ, so its energy and stress are their means, and any pair of numbers is in the order of the terminations.", "The slab is bare and stoichiometric. A learned potential (PET-OMat) chose its cut and starting positions, from which r²SCAN relaxed it, with its middle held. A reconstruction may have been missed, and no other thickness was tried.", "The values leave out spin–orbit coupling."], "values": {"mean_surface_energy_J_per_m2": 1.33, "work_function_eV": [4.31, 4.05], "mean_tensile_surface_stress_averaged_over_directions_N_per_m": 1.8, "outer_atoms_move_out_from_slab_middle_A": [{"Bi": 0.01}, {"Rh": -0.14}]}, "structure": {"cell": {"a": 4.13, "c": 5.691}, "sites": [["Rh", "2a", 0, 0, 0], ["Bi", "2c", "1/3", "2/3", 0.25]], "relaxed_in": "r²SCAN", "starting_structure": "a measured one from the Crystallography Open Database", "slab": {"atoms": 12, "thickness_A": 17.1, "surface_cell": {"a": 4.13, "b": 4.13, "gamma": 120.0}}}, "ground_state": {"method": "r²SCAN", "program": "dft", "energy_above_hull_meV_per_atom": 0, "magnetic_order": "none"}, "notes_on_the_results": {"notes": ["Another cut of this face gives 1.33 J/m²."]}, "run_times": {"this_property": ["The learned potential PET-OMat, first guess at the structure, which DFT may not use (4 atoms): 11 s on 4 vCPUs (AMD EPYC).", "The learned potential PET-OMat, screening and relaxations of candidate slabs, 3 runs (at most 112 atoms): from 20 s (1 face) to 1.7 min (13 faces) on 16 vCPUs (AMD EPYC), summing to 2.4 min.", "r²SCAN relaxation in a fixed cell, 4 runs (cell with vacuum): from 12 s (12 atoms, 81 k-points, 5 steps) to 96 s (40 atoms, 30 k-points, 6 steps) on 16 vCPUs (AMD EPYC), summing to 2.8 min.", "r²SCAN single point, 5 runs: from 16 s (8 atoms, 1,344 k-points) to 72 s (40 atoms, 56 k-points, cell with vacuum) on 16 vCPUs (AMD EPYC), summing to 3.2 min.", "r²SCAN single point, 3 runs: from 11 s (4 atoms, 2,352 k-points) to 36 s (4 atoms, 2,660 k-points) on 4 vCPUs (AMD EPYC), summing to 74 s.", "Together these used 2.3 vCPU-hours.", "These runs were for 4 cuts of its faces together."]}}